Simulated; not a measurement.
{"formula": "NaTl3Zn2F8", "space_group": "P-3m1", "property": "orbital make-up of the electronic states", "method": {"name": "r²SCAN, with Löwdin's projections of the states", "program": "our DFT code", "known_error": "In our tests on 61 crystals, our DFT code and VASP agreed within 0.05 eV on a centre and 1 point on a share nine times in ten, but another choice of orbitals often changes a share by 10 to 60% of itself, and typically moves a centre by 0.1 eV, or by 0.3 for an early metal's d and 0.7 for a metal's p."}, "notes": ["Our DFT code projects the states on free atoms' orbitals, made orthogonal by Löwdin's method, and our own script averages over energy, so counts and shares are approximate.", "A shell's centre is the mean energy of the middle 80% of its filled states, over all its element's atoms, and its marks are the means around their 10% and 90% points. Its count includes its share of the bonds, so a formally empty shell has one too.", "What a shell has below the lowest energy that is counted, as in the 2s bands of N, O and F, is left out, so its count can be short.", "In our tests against measurement (in arXiv:1505.05245 and arXiv:2007.11150), r²SCAN put the d states of Zn and Cd 1.6 to 3.2 eV too high.", "Energies are from the valence-band top, and states are counted down to −12 eV, or −17 for Tl 6s and Zn 3d. A shell may have gaps between its marks, so its centre is a mean and needn't be a level. Weight in a distant band can pull a mark far out, and the centre too.", "The shares of the highest filled and the lowest empty state are means over any states that are degenerate with them. Those within 0.3 eV can differ, since a flatter band nearby can outweigh that state.", "The rest of the states lies in shells that aren't named, such as most elements' outer s, or in no orbital, as between the atoms. Most metals' empty p shells aren't projected on, so their neighbours' counts and shares take in part of that weight.", "These states are calculated without spin–orbit coupling, which would split Tl 6p.", "The remaining notes are on the crystal's structure and ground state.", "Without spin–orbit coupling, the gap in r²SCAN of a halide of Tl or Pb is typically about 10% too narrow.", "With spin–orbit coupling a gap in r²SCAN is usually too narrow, so it needn't be nearer the real one than the gap without."], "structure": {"cell": {"a": 5.981, "c": 7.711}, "sites": [["Na", "1a", 0, 0, 0], ["Tl", "1b", 0, 0, 0.5], ["Tl", "2d", "1/3", "2/3", 0.1444], ["Zn", "2d", "1/3", "2/3", 0.7063], ["F", "2d", "1/3", "2/3", 0.4639], ["F", "6i", 0.1652, 0.8348, 0.8062]], "relaxed_in": "r²SCAN", "starting_structure": "a calculated one from the Alexandria database"}, "values": {"filled_shells": {"Tl 6s": {"electrons_per_atom": 1.9, "centre_eV": -1.88, "lower_mark_eV": -4.6, "upper_mark_eV": -0.1}, "Tl 6p": {"electrons_per_atom": 0.4, "centre_eV": -2.75, "lower_mark_eV": -4.4, "upper_mark_eV": -1.1}, "Zn 3d": {"electrons_per_atom": 9.9, "centre_eV": -3.4, "lower_mark_eV": -4.7, "upper_mark_eV": -1.1}, "F 2p": {"electrons_per_atom": 5.7, "centre_eV": -2.41, "lower_mark_eV": -4.4, "upper_mark_eV": -0.9}}, "shares_within_0.3_eV_of_the_valence_band_top_percent": {"F 2p": 47, "Tl 6s": 46, "Zn 3d": 5, "Tl 6p": 1, "the rest": 1}, "shares_within_0.3_eV_of_the_conduction_band_bottom_percent": {"Tl 6p": 72, "F 2p": 9, "Tl 6s": 1, "the rest": 18}, "shares_of_the_highest_filled_state_percent": {"F 2p": 49, "Tl 6s": 44, "Zn 3d": 4, "Tl 6p": 1, "the rest": 1}, "shares_of_the_lowest_empty_state_percent": {"Tl 6p": 72, "F 2p": 8, "the rest": 19}}, "ground_state": {"method": "r²SCAN", "program": "our DFT code", "energy_above_hull_meV_per_atom": 62, "magnetic_order": "none"}, "run_times": {"this_property": ["Our DFT code, r²SCAN single point with density of states (14 atoms, 100 k-points, 968-point k-mesh for the density of states): 23 s on 16 vCPUs (Intel Xeon)."]}}